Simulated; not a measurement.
{"formula": "Na2InNpCl6", "space_group": "R3", "property": "relaxed structure and formation energy", "method": {"name": "r²SCAN+U (U = 1 eV on Np)", "program": "dft", "known_error": "On 18 oxides and halides of Np and Pu in our tests, each left out of the fit of its elements' energies, it missed measured formation enthalpies by 0.04 eV per atom on average, but, partly against estimated enthalpies, it put some halides 0.05 to 0.27 too low."}, "notes": ["A learned potential took the relaxation's first steps, and DFT finished it. No distortion of lower symmetry was looked for, except any that an order of spins or orbitals brings, so the crystal may be unstable against one.", "The values with spin–orbit coupling rest on a further run, with no atom moved and the spins started along c. All the others leave it out.", "The hull is built from a list of measured and predicted phases of these elements, in the same method. Most of those were relaxed by a learned potential and then loosely by DFT, which in a few left the potential's cell as it was.", "The energies of the metals with a U, and of O₂, F₂ and Cl₂, each have a shift that is fitted to measured formation enthalpies.", "In our tests on halides, partly against estimated enthalpies, the method favoured trivalent Np too much, by up to 0.25 eV per atom, which bears on the energy above the hull.", "A label such as Na1 counts that element's sites, in the structure's order.", "The formation energy is relative to bcc Na, tetragonal In, Np's fitted energy and Cl₂'s fitted energy.", "Our list of phases has no other structure of this formula, so none was compared.", "The moments on neptunium are the spins alone, without the orbital moment, which opposes the spin and is usually as large or larger. The real moments on neptunium, and their order, may be quite different, or they may vanish.", "Neptunium has no stable isotope, so this crystal is radioactive.", "The formation energy isn't corrected for spin–orbit coupling.", "In our tests on NpO₂ and PuO₂, the gap in r²SCAN+U was 0.9 to 1.4 eV too narrow (against the measured gaps in McCleskey et al., J. Appl. Phys. 113, 013515, 2013).", "r²SCAN+U can choose the wrong magnetic order, or give one to a crystal that really has none."], "caution": "Some of these results are doubtful; see the notes after them.", "structure": {"cell": {"a": 7.21, "c": 19.512}, "sites": [["Na", "3a", 0, 0, 0], ["Na", "3a", 0, 0, 0.4879], ["In", "3a", 0, 0, 0.2061], ["Np", "3a", 0, 0, 0.6857], ["Cl", "9b", 0.0133, 0.3438, 0.753], ["Cl", "9b", 0.0216, 0.6044, 0.2572]], "relaxed_in": "r²SCAN+U (U = 1 eV on Np)", "before_relaxation": {"source": "a calculated one from the Alexandria database", "space_group": "R3", "cell": {"a": 7.269, "c": 19.964}, "sites": [["Na", "3a", 0, 0, 0], ["Na", "3a", 0, 0, 0.4884], ["In", "3a", 0, 0, 0.2015], ["Np", "3a", 0, 0, 0.685], ["Cl", "9b", 0.0115, 0.3342, 0.7532], ["Cl", "9b", 0.0274, 0.6183, 0.2605]]}}, "values": {"formation_energy_eV_per_atom": -1.966, "energy_above_hull_meV_per_atom": 46, "band_gap_eV": 2.82, "gap_is_direct": true, "least_direct_gap_eV": 2.82, "density_g_per_cm3": 3.46, "volume_Å3_per_atom": 29.28, "magnetic_order": "ferromagnetic", "kind_of_order_is_decided_in_this_method": false, "net_moment_μB_per_formula_unit": 4.0, "band_gap_with_spin_orbit_eV": 2.79, "dimensions_of_bonding": 3, "is_polar": true, "nearest_neighbours_Å": {"Na–Cl": 2.75, "Np–Cl": 2.76, "In–Cl": 3.1}, "neighbours": {"Na1": "6 Cl (3 at 2.75 and 3 at 2.87 Å) [NaCl₆ octahedron, angles 81 to 97°]", "Na2": "6 Cl (3 at 2.80 and 3 at 2.87 Å) [NaCl₆ octahedron, angles 77 to 99°]", "In": "6 Cl (3 at 3.10 and 3 at 3.29 Å) [InCl₆ octahedron, angles 75 to 110°]", "Np": "6 Cl (3 at 2.76 and 3 at 2.77 Å) [NpCl₆ octahedron, angles 80 to 99°]", "Cl1": "1 Np at 2.76 Å, 2 Na at 2.80 and 2.87 Å and 1 In at 3.29 Å", "Cl2": "2 Na at 2.75 and 2.87 Å, 1 Np at 2.77 Å and 1 In at 3.10 Å"}, "shortest_distances_of_other_pairs_Å": {"Na–Np": 3.86}, "lowest_mixture_of_other_formulas": [{"formula": "NaCl", "space_group": "Fm-3m", "share_of_atoms": 0.4, "formation_energy_eV_per_atom": -2.086, "structure_is_from": "the Materials Project"}, {"formula": "NpCl3", "space_group": "P6_3/m", "share_of_atoms": 0.4, "formation_energy_eV_per_atom": -2.461, "structure_is_from": "the Materials Project"}, {"formula": "InCl", "space_group": "P2_13", "share_of_atoms": 0.2, "formation_energy_eV_per_atom": -0.968, "structure_is_from": "the Materials Project"}], "energy_above_that_mixture_meV_per_atom": 46}, "notes_on_the_results": {"notes": ["Through its 6 Cl, Na1 shares a face with 1 In, edges with 3 Np, and corners with 6 Na (Na–Cl–Na 130 to 150°) and 3 In. Through its 6 Cl, Na2 shares a face with 1 Np, edges with 3 In, and corners with 6 Na (Na–Cl–Na 130 to 150°) and 3 Np. Through its 6 Cl, In shares a face with 1 Na, edges with 3 Na, and corners with 3 Na and 6 Np. Through its 6 Cl, Np shares a face with 1 Na, edges with 3 Na, and corners with 3 Na and 6 In.", "The magnetic order is undecided, since the lowest states are too close to rank with confidence. The spins lie 7.2 Å or more apart and hardly couple, so they would be paramagnetic at all but the lowest temperatures.", "Occupations of the f shells' natural orbitals, out of 1 for each spin, with U = 1 eV on Np: Np, majority 1.00 × 3, 0.99, 0.04 × 2, 0.01 and minority 0.03 × 3, 0.01 × 3, 0.00. These 5f orbitals are found without spin–orbit coupling, which would mix them, so the real states are combinations of them.", "The electrons with a U may settle in several states, and this is the lowest that a search found in this cell.", "The band gap is direct, at the zone-boundary point k = (0, 0, 1.5). Both edges of the gap belong to the majority spin. Here k is in the reciprocal axes of the conventional cell."]}, "run_times": {"relaxation_and_ground_state": ["The learned potential PET-OMat, first guess at the structure, which DFT may not use (10 atoms): 11 s on 4 vCPUs (Intel Xeon).", "r²SCAN+U single point, 7 runs (spin-polarised): from 18 s (10 atoms, 25 k-points, light settings) to 1.9 min (10 atoms, 50 k-points) on 4 vCPUs (Intel Xeon), summing to 4.7 min.", "r²SCAN+U single point, 2 runs (20 atoms, 32 k-points, spin-polarised, light settings): 25 to 30 s each on 16 vCPUs (Intel Xeon).", "r²SCAN+U search for the lowest filling of the orbitals, 2 runs (10 atoms, 2×2×2 k-mesh, spin-polarised, light settings): 24 to 26 s each on 4 vCPUs (Intel Xeon).", "r²SCAN+U relaxation, 4 runs (spin-polarised): from 39 s (10 atoms, 200 k-points, 2 steps) to 4.0 min (20 atoms, 100 k-points, 2 steps) on 16 vCPUs, summing to 7.1 min.", "r²SCAN+U single point with band energies, 2 runs (10 atoms, 200 k-points, spin-polarised): 33 s (bands at 10 k-points) and 68 s (bands at 40 k-points) on 16 vCPUs (Intel Xeon).", "r²SCAN+U single point with band energies (10 atoms, 25 k-points, bands at 7 k-points, spin-polarised): 50 s on 4 vCPUs (Intel Xeon).", "r²SCAN+U+SOC single point with band energies (10 atoms, 25 k-points, bands at 7 k-points): 60 s on 16 vCPUs (Intel Xeon).", "Together these used 3.3 vCPU-hours."]}}